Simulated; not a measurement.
{"formula": "Ca2TmPaO6", "space_group": "R3", "property": "relaxed structure and formation energy", "method": {"name": "r²SCAN", "program": "Our DFT code, and our DFT code for spin–orbit coupling", "known_error": "On compounds of Pa to Cm in our tests, with or without rVV10, it missed over 50 measured formation enthalpies by 0.07 to 0.08 eV per atom and 147 volumes by 2.2% on average. Its competing phases and elements may have used any of our builds. Put on one zero, their energies agreed within 0.13 meV per atom in nine of ten, but about one magnetic run in fifty ended in another state."}, "notes": ["A learned potential took the relaxation's first steps, and DFT finished it. No distortion of lower symmetry was looked for, except any that an order of spins or orbitals brings, so the crystal may be unstable against one.", "The values with spin–orbit coupling rest on a further run, with no atom moved. All the others leave it out. With Pa to Cm we haven't tested the coupling's effect on the formation energy against measurement, and it can differ much between functionals and between programs.", "The hull is built from a list of measured and predicted phases of these elements, in the same method. Most of those were relaxed by a learned potential and then loosely by DFT, which in a few left the potential's cell as it was.", "A label such as Ca1 counts that element's sites, in the structure's order.", "Our list of phases has no other structure of this formula, so none was compared.", "Few compounds of Pa have been made, so a missing competing phase is likelier than usual.", "Tm is calculated as trivalent, with its 4f electrons held in the core, so their moment and levels are left out. Its PAW file is pslibrary's, regenerated with an added f projector that was set by agreement with VASP.", "Protactinium has no stable isotope, so this crystal is radioactive.", "Where empty 5f levels set the gap, that in r²SCAN can be far narrower than a hybrid functional's, and we haven't tested it against measurement.", "With spin–orbit coupling a gap in r²SCAN is usually too narrow, so it needn't be nearer the real one than the gap without."], "structure": {"cell": {"a": 5.818, "c": 14.928}, "sites": [["Ca", "3a", 0, 0, 0], ["Ca", "3a", 0, 0, 0.4979], ["Tm", "3a", 0, 0, 0.2187], ["Pa", "3a", 0, 0, 0.7165], ["O", "9b", 0.0594, 0.3544, 0.7856], ["O", "9b", 0.0624, 0.7007, 0.2878]], "relaxed_in": "r²SCAN", "before_relaxation": {"source": "a calculated one from the Alexandria database", "space_group": "R3", "cell": {"a": 5.856, "c": 15.077}, "sites": [["Ca", "3a", 0, 0, 0], ["Ca", "3a", 0, 0, 0.4977], ["Tm", "3a", 0, 0, 0.2186], ["Pa", "3a", 0, 0, 0.716], ["O", "9b", 0.0594, 0.3526, 0.7856], ["O", "9b", 0.0628, 0.7013, 0.2881]]}}, "values": {"formation_energy_eV_per_atom": -3.682, "energy_above_hull_meV_per_atom": 40, "band_gap_eV": 3.83, "gap_is_direct": false, "least_direct_gap_eV": 3.86, "density_g_per_cm3": 6.56, "volume_Å3_per_atom": 14.58, "magnetic_order_without_4f_moments": "none", "formation_energy_with_spin_orbit_eV_per_atom": -3.695, "band_gap_with_spin_orbit_eV": 3.62, "least_direct_gap_with_spin_orbit_eV": 3.66, "dimensions_of_bonding": 3, "is_polar": true, "nearest_neighbours_Å": {"Pa–O": 2.17, "Tm–O": 2.2, "Ca–O": 2.33}, "neighbours": {"Ca1": "6 O (3 at 2.33 and 3 at 2.47 Å) [CaO₆ octahedron, angles 74 to 112°]", "Ca2": "6 O (3 at 2.33 and 3 at 2.49 Å) [CaO₆ octahedron, angles 72 to 112°]", "Tm": "6 O (3 at 2.20 and 3 at 2.27 Å) [TmO₆ octahedron, angles 82 to 100°]", "Pa": "6 O (3 at 2.17 and 3 at 2.21 Å) [PaO₆ octahedron, angles 83 to 99°]", "O1": "1 Pa at 2.17 Å, 1 Tm at 2.27 Å and 2 Ca at 2.33 and 2.47 Å", "O2": "1 Tm at 2.20 Å, 1 Pa at 2.21 Å and 2 Ca at 2.33 and 2.49 Å"}, "shortest_distances_of_other_pairs_Å": {"Ca–Pa": 3.26, "Ca–Tm": 3.27}, "lowest_mixture_of_other_formulas": [{"formula": "TmPaO4", "space_group": "P4/mmm", "share_of_atoms": 0.6, "formation_energy_eV_per_atom": -4.059, "structure_is_from": "the Materials Project"}, {"formula": "CaO", "space_group": "Fm-3m", "share_of_atoms": 0.4, "formation_energy_eV_per_atom": -3.219, "structure_is_from": "the Materials Project"}], "energy_above_that_mixture_meV_per_atom": 40}, "notes_on_the_results": {"notes": ["Through its 6 O, Ca1 shares a face with 1 Tm, edges with 3 Pa, and corners with 6 Ca (Ca–O–Ca 120 to 121°) and 3 Tm. Through its 6 O, Ca2 shares a face with 1 Pa, edges with 3 Tm, and corners with 6 Ca (Ca–O–Ca 120 to 121°) and 3 Pa. Through its 6 O, Tm shares a face with 1 Ca, edges with 3 Ca, and corners with 3 Ca and 6 Pa. Through its 6 O, Pa shares a face with 1 Ca, edges with 3 Ca, and corners with 3 Ca and 6 Tm.", "The formation energy is relative to fcc Ca, hcp Tm (with weak ferromagnetic 5d moments in r²SCAN; another order or stacking of that metal may lie slightly lower), tetragonal Pa and O₂ molecules.", "Formation energies here have false steps from one lanthanide to the next. In our tests against measurement, and relative to La₂O₃, the sesquioxides in plain r²SCAN are bound too weakly by 0.4 eV for each Pr, 0.25 for Nd and 0.1 for Sm, and too strongly for Tb to Tm. The steps are smaller in alloys. The energy above the hull mostly cancels these steps. These calculations overstate the lanthanides' contraction. In our r²SCAN tests against measured cells, insulators' volumes were typically 2% too large with Pr or Nd and 1 to 2% too small with Dy to Tm, against 0.5% too large with Y, La or Lu. Tm's empty 4f level may really lie below the conduction band, and narrow the gap.", "No moments survive from a start with parallel spins.", "The band gap is indirect, from the zone-boundary point k = (0, 0.5, 1) to the zone-boundary point k = (0.5, 0, 0.5). The least direct gap lies at the zone-boundary point k = (0, 0.5, 1). Here k is in the reciprocal axes of the conventional cell.", "The earlier builds can't add it with PAW files that hold 4f electrons in the core. The two runs' gaps are 3.61 eV with the coupling and 3.82 eV without it, and the gap that is given adds that change to the ground state's own."]}, "run_times": {"relaxation_and_ground_state": ["The learned potential PET-OMat, first guess at the structure, which DFT may not use (10 atoms): 7 s on 4 vCPUs (AMD EPYC).", "Our DFT code, r²SCAN single point, 2 runs (10 atoms): 16 s (4×4×4 k-mesh, spin-polarised) and 46 s (320 k-points) on 4 vCPUs.", "Our DFT code, r²SCAN relaxation (10 atoms, 4×4×4 k-mesh, 5 steps): 23 s on 4 vCPUs (Intel Xeon).", "Our DFT code, r²SCAN single point with band energies, 2 runs (10 atoms, 4×4×4 k-mesh): 28 s (bands at 45 k-points) and 45 s (bands at 81 k-points) on 4 vCPUs (AMD EPYC).", "Our DFT code, r²SCAN single point with band energies (10 atoms, 50 k-points, bands at 10 k-points): 24 s on 4 vCPUs (Intel Xeon).", "Our DFT code, r²SCAN+SOC single point with band energies (10 atoms, 50 k-points, bands at 10 k-points, with a search for the band edges over many further k-points): 6.5 min on 4 vCPUs (Intel Xeon).", "Together these used 39 vCPU-minutes."]}}